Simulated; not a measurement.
{"formula": "LiSc2TaN4", "space_group": "Fmm2", "property": "relaxed structure and formation energy", "method": {"name": "r²SCAN", "program": "dft", "known_error": "On compounds other than oxides and halides in our tests, it missed measured formation enthalpies by 0.06 eV per atom and volumes by 1.6% on average. Its competing phases and elements may have used any of our builds. Put on one zero, their energies agreed within 0.13 meV per atom in nine of ten, but about one magnetic run in fifty ended in another state."}, "notes": ["A learned potential took the relaxation's first steps, and DFT finished it. No distortion of lower symmetry was looked for, except any that an order of spins or orbitals brings, so the crystal may be unstable against one.", "The values with spin–orbit coupling rest on a further run, with no atom moved. All the others leave it out.", "The hull is built from a list of measured and predicted phases of these elements, in the same method. Most of those were relaxed by a learned potential and then loosely by DFT, which in a few left the potential's cell as it was.", "In our tests the cohesive energies of 22 transition metals missed by 0.4 eV per atom on average, and a compound carries its elements' errors in proportion.", "A label such as N1 counts that element's sites, in the structure's order.", "The formation energy is relative to bcc Li, hcp Sc (ferromagnetic in r²SCAN, unlike the real metal; the moments lower that metal by about 40 meV per Sc atom), bcc Ta and N₂ molecules.", "Our list of phases has no other structure of this formula, so none was compared."], "values": {"formation_energy_eV_per_atom": -1.72, "energy_above_hull_meV_per_atom": 7, "cohesive_energy_eV_per_atom": 6.31, "band_gap_eV": 0.79, "gap_is_direct": false, "least_direct_gap_eV": 1.17, "density_g_per_cm3": 6.39, "volume_Å3_per_atom": 10.84, "magnetic_order": "none", "formation_energy_with_spin_orbit_eV_per_atom": -1.719, "band_gap_with_spin_orbit_eV": 0.79, "least_direct_gap_with_spin_orbit_eV": 1.16, "dimensions_of_bonding": 3, "is_polar": true, "nearest_neighbours_Å": {"Ta–N": 2.0, "Li–N": 2.17, "Sc–N": 2.18}, "neighbours": {"Li": "6 N (2 at 2.17, 2 at 2.20 and 2 at 2.48 Å) [LiN₆ octahedron, uneven bonds, angles 86 to 94°]", "Sc": "6 N (2 at 2.18, 2 at 2.21 and 2 at 2.27 Å), 4 Ta (2 at 3.08 and 2 at 3.23 Å), 4 Sc at 3.09 Å and 4 Li at 3.15 Å [ScN₆ octahedron, angles 83 to 96°]", "Ta": "6 N (2 at 2.00, 2 at 2.07 and 2 at 2.38 Å), 3 Li (1 at 2.93 and 2 at 3.09 Å) and 8 Sc (4 at 3.08 and 4 at 3.23 Å) [TaN₆ octahedron, uneven bonds, angles 84 to 98°]", "N1": "1 Ta at 2.07 Å, 4 Sc (2 at 2.18 and 2 at 2.21 Å) and 1 Li at 2.48 Å", "N2": "2 Ta at 2.00 and 2.38 Å, 2 Li at 2.17 and 2.20 Å and 2 Sc at 2.27 Å"}, "lowest_mixture_of_other_formulas": [{"formula": "ScN", "space_group": "Fm-3m", "share_of_atoms": 0.5, "formation_energy_eV_per_atom": -2.18, "structure_is_from": "the Materials Project"}, {"formula": "LiTaN2", "space_group": "I4_1/amd", "share_of_atoms": 0.5, "formation_energy_eV_per_atom": -1.276, "structure_is_from": "the Materials Project"}], "energy_above_that_mixture_meV_per_atom": 7}, "structure": {"cell": {"a": 6.178, "b": 9.078, "c": 6.182}, "sites": [["Li", "4a", 0, 0, 0], ["Sc", "8b", 0.25, 0.25, 0.2491], ["Ta", "4a", 0, 0, 0.4734], ["N", "8c", 0, 0.2268, 0.5021], ["N", "8d", 0.243, 0, 0.2605]], "relaxed_in": "r²SCAN", "before_relaxation": {"source": "a calculated one from the Alexandria database", "space_group": "Fmm2", "cell": {"a": 6.213, "b": 9.116, "c": 6.217}, "sites": [["Li", "4a", 0, 0, 0], ["Sc", "8b", 0.25, 0.25, 0.2488], ["Ta", "4a", 0, 0, 0.4735], ["N", "8c", 0, 0.2277, 0.5016], ["N", "8d", 0.2436, 0, 0.2601]]}}, "notes_on_the_results": {"notes": ["Through its 6 N, Li shares edges with 8 Sc and 4 Ta, and corners with 4 Li (Li–N–Li 176°) and 2 Ta. Through its 6 N, Sc shares edges with 4 Li, 4 Sc and 4 Ta, and corners with 6 Sc (Sc–N–Sc 169 to 176°). Through its 6 N, Ta shares edges with 4 Li and 8 Sc, and corners with 2 Li and 4 Ta (Ta–N–Ta 173°).", "No moments survive from a start with parallel spins.", "The band gap is indirect, from the zone-boundary point k = (1, 0, 0) to Γ. The least direct gap lies at Γ. Here k is in the reciprocal axes of the conventional cell.", "At its size, the gap in r²SCAN is typically 20 to 40% too narrow, by our tests, and can be under half the real one."]}, "run_times": {"relaxation_and_ground_state": ["The learned potential PET-MAD, first guess at the structure, which DFT may not use (8 atoms): 14 s on 4 vCPUs (AMD EPYC).", "r²SCAN single point, 4 runs (8 atoms): from 9 s (128 k-points) to 22 s (432 k-points) on 4 vCPUs (Intel Xeon), summing to 63 s.", "r²SCAN relaxation (8 atoms, 200 k-points, 8 steps): 27 s on 4 vCPUs (Intel Xeon).", "r²SCAN single point with band energies, 2 runs (8 atoms, 245 k-points): 12 s (bands at 29 k-points) and 41 s (bands at 251 k-points) on 4 vCPUs (Intel Xeon).", "r²SCAN+SOC single point with band energies (8 atoms, 128 k-points, bands at 10 k-points): 25 s on 4 vCPUs (Intel Xeon).", "Together these used 12 vCPU-minutes."]}}